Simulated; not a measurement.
{"formula": "Eu2YbTaO6", "space_group": "C2/m", "property": "Bader charges", "method": {"name": "r²SCAN, with Bader's analysis of the density", "program": "our DFT code", "known_error": "In our tests on over 100 crystals, our DFT code's and VASP's mean charges of an element differed by 0.01 e in the median, and by about 0.3 e at most, in perchlorates, where our DFT code's match a calculation with all the electrons."}, "notes": ["A Bader charge is not an oxidation state: in a salt it's usually smaller, and in an alloy it also counts how the atoms share the space.", "Our own script averages the atoms' charges, and gives any maximum of the density on a bond between two like atoms of a non-metal or metalloid to those atoms.", "Electrons between the atoms, as in an electride, count as an atom's unless the density has a maximum there.", "The values leave out spin–orbit coupling.", "The remaining notes are on the crystal's structure and ground state.", "r²SCAN can make the volume of a compound of divalent Eu 5% too small. r²SCAN binds trivalent Yb too weakly, by about 0.6 eV for each Yb atom beyond its usual error, and divalent YbCl₂ by 0.4, in our tests against measurement. It also puts Yb's filled 4f levels too high, which narrows the gap of a compound of divalent Yb or closes it.", "r²SCAN can give a metal moments that are too large, or that the real one lacks, and can choose the wrong order."], "caution": "The crystal's structure or ground state is in some doubt; see the notes after the results.", "values": {"mean_charges_e": {"Eu": 1.71, "Yb": 1.93, "Ta": 2.98, "O": -1.39}, "mean_basin_volumes_Å3": {"Eu": 17.6, "Yb": 12.5, "Ta": 8.9, "O": 13.6}}, "structure": {"cell": {"a": 9.956, "b": 5.796, "c": 5.831, "beta": 124.69}, "sites": [["Eu", "4i", 0.2477, 0, 0.7283], ["Yb", "2a", 0, 0, 0], ["Ta", "2d", 0, 0.5, 0.5], ["O", "4i", 0.2689, 0, 0.1648], ["O", "8j", 0.0597, 0.2605, 0.3274]], "relaxed_in": "r²SCAN", "starting_structure": "a calculated one from the Alexandria database"}, "ground_state": {"method": "r²SCAN", "program": "our DFT code", "energy_above_hull_meV_per_atom": 18, "magnetic_order": "ferrimagnetic", "kind_of_order_is_decided_in_this_method": false}, "notes_on_the_results": {"notes": ["The remaining notes are on the crystal's structure and ground state.", "The crystal lies 18 meV per atom above another structure of this formula, one built by analogy with a form of Sr₂YbTaO₆, in space group P2_1/c.", "The magnetic order is undecided, since the lowest states are too close to rank with confidence.", "r²SCAN puts europium's filled 4f states too high, which often closes a gap, and then makes its magnetic order unreliable. In that functional the crystal's electrons nearly fill whole bands, so the real one may well be a semiconductor.", "Spin–orbit coupling takes the ground state's density of states at the Fermi level from 1.17 to 1.45 per eV per atom. So large a change may come from a sharp peak, and is then unreliable."]}, "run_times": {"this_property": ["Our DFT code, r²SCAN single point with Bader charges (10 atoms, 800 k-points, spin-polarised): 86 s on 16 vCPUs (AMD EPYC)."]}}